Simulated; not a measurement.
{"formula": "SrNdCuS3", "space_group": "Pnma", "property": "band gap under pressure", "method": {"name": "r²SCAN, from cells of slightly less and more volume with the shape and atoms relaxed, at 0 K", "program": "our DFT code", "known_error": "In our tests of r²SCAN on nine mostly stiff crystals without moments, the gap's dE/d ln V was on average 1.0 eV from the measured one and its dE/dP 7 meV per GPa, though a soft crystal's error per GPa can be many times that; none of those tests used our PAW files with 4f in the core."}, "notes": ["With 4f held in the core, the band edges are those of the other electrons, and the real crystal may have a 4f level between them.", "The remaining notes are on the crystal's structure and ground state.", "Nd is calculated as trivalent, with its 4f electrons held in the core, so their moment and levels are left out. Its PAW file is pslibrary's, regenerated with an added f projector that was set by agreement with VASP.", "r²SCAN puts Cu's and Ag's filled d levels too high, so such a compound's gap is typically 0.6 to 1.1 eV too narrow, and can close."], "caution": "Some of these results are doubtful; see the notes after them.", "structure": {"cell": {"a": 10.662, "b": 4.006, "c": 12.937}, "sites": [["Sr", "4c", 0.2089, 0.25, 0.0036], ["Nd", "4c", 0.4819, 0.25, 0.769], ["Cu", "4c", 0.2695, 0.25, 0.2772], ["S", "4c", 0.1098, 0.25, 0.3996], ["S", "4c", 0.2399, 0.25, 0.6745], ["S", "4c", 0.4502, 0.25, 0.379]], "relaxed_in": "r²SCAN", "starting_structure": "a calculated one from the Materials Project"}, "values": {"gap_slope_with_pressure_meV_per_GPa": -9.2, "gap_slope_with_log_volume_eV": 0.5, "least_direct_gap_slope_with_log_volume_eV": 0.5, "hydrostatic_bulk_modulus_GPa": 53.9}, "ground_state": {"method": "r²SCAN", "program": "our DFT code", "energy_above_hull_meV_per_atom": 0, "band_gap_eV": 1.42, "magnetic_order_without_4f_moments": "none"}, "notes_on_the_results": {"notes": ["With 2% less and more volume (steps of 0.02 in ln V), and the shape and atoms relaxed, the pressure changes by +1.12 and −1.04 GPa, which is a bulk modulus of 53.9 GPa. Each 1% of volume changes a by 0.22%, b by 0.23% and c by 0.55%.", "The r²SCAN gap changes by −12 meV when squeezed and by +8 meV when stretched, so dE/d ln V is 0.50 eV and dE/dP is −9.2 meV per GPa.", "The gap stays direct, so the least direct gap has nearly the same slope.", "A slope of under 1 eV in the volume is within the method's error, so even its sign is unsure.", "The remaining notes are on the crystal's structure and ground state.", "Learned potentials relaxed some other structures of this formula and put them higher, and DFT didn't calculate them, so one may still be lower."]}, "run_times": {"this_property": ["Our DFT code, r²SCAN relaxation in a fixed cell, 8 runs (24 atoms, 84 k-points): from 21 s (2 steps) to 59 s (5 steps) on 16 vCPUs (AMD EPYC), summing to 4.5 min.", "Our DFT code, r²SCAN single point with band energies, 3 runs (24 atoms, 20 k-points, bands at 24 k-points): 12 to 16 s each on 16 vCPUs (AMD EPYC), summing to 44 s.", "Together these used 84 vCPU-minutes."]}}